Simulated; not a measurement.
{"formula": "C18H14N2O", "space_group": "C2/c", "property": "Bader charges", "method": {"name": "r²SCAN+rVV10, with Bader's analysis of the density", "program": "our DFT code", "known_error": "In our tests on over 100 crystals, our DFT code's and VASP's mean charges of an element differed by 0.01 e in the median, and by about 0.3 e at most, in perchlorates, where our DFT code's match a calculation with all the electrons."}, "notes": ["Sites are numbered by element in the order of the structure's list, and are given only where an element's atoms differ by 0.05 e or more.", "A Bader charge is not an oxidation state: in a salt it's usually smaller, and in an alloy it also counts how the atoms share the space.", "Our own script averages the atoms' charges, and gives any maximum of the density on a bond between two like atoms of a non-metal or metalloid to those atoms.", "The remaining notes are on the crystal's structure and ground state.", "In a crystal of molecules, the gap in r²SCAN+rVV10 was typically 35 to 45% narrower than by G₀W₀ in our tests."], "values": {"mean_charges_e": {"C": 0.15, "H": 0.07, "O": -1.14, "N": -1.27}, "charges_of_unlike_sites_e": {"C1": -0.02, "C2": 0.46, "C3": 0.75, "C4": 0.4, "C5": -0.05, "C6": -0.05, "C7": -0.04, "C8": -0.05, "C9": -0.05, "H1": 0.15, "H2": 0.07, "H3": 0.05, "H4": 0.07, "H5": 0.07, "H6": 0.04, "H7": 0.04}, "mean_basin_volumes_Å3": {"C": 10.6, "H": 6.3, "O": 14.6, "N": 16.1}}, "structure": {"cell": {"a": 31.42, "b": 5.924, "c": 7.105, "beta": 95.27}, "sites": [["C", "8f", 0.0198, 0.1071, 0.3047], ["C", "8f", 0.0308, 0.3306, 0.3338], ["C", "8f", 0.0693, 0.4193, 0.4261], ["C", "8f", 0.1205, 0.316, 0.015], ["C", "8f", 0.1269, 0.1134, 0.1154], ["C", "8f", 0.1561, 0.4515, 0.9877], ["C", "8f", 0.1677, 0.0484, 0.1869], ["C", "8f", 0.1967, 0.3853, 0.0593], ["C", "8f", 0.2028, 0.1838, 0.159], ["H", "8f", 0.0383, 0.0387, 0.8551], ["H", "8f", 0.0909, 0.2884, 0.4875], ["H", "8f", 0.0994, 0.0113, 0.14], ["H", "8f", 0.152, 0.3953, 0.4049], ["H", "8f", 0.1721, 0.1085, 0.7646], ["H", "8f", 0.2238, 0.4907, 0.0338], ["H", "8f", 0.2347, 0.1322, 0.2133], ["O", "4e", 0, 0.4687, 0.25], ["N", "8f", 0.0793, 0.3701, 0.937]], "relaxed_in": "r²SCAN+rVV10", "starting_structure": "a measured one from the Crystallography Open Database"}, "ground_state": {"method": "r²SCAN+rVV10", "program": "our DFT code", "energy_above_hull_meV_per_atom": 234, "magnetic_order": "none"}, "notes_on_the_results": {"notes": ["The remaining notes are on the crystal's structure and ground state.", "Its volume ends 7% smaller than in the measured structure from which it began. The calculation leaves out thermal and zero-point expansion."]}, "run_times": {"this_property": ["Our DFT code, r²SCAN+rVV10 single point with Bader charges (70 atoms, 60 k-points): 38 s on 16 vCPUs (AMD EPYC)."]}}